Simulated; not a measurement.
{"formula": "Sc6Ni16Ge7", "space_group": "Fm-3m", "property": "relaxed structure and formation energy", "method": {"name": "r²SCAN", "program": "dft", "known_error": "On alloys and other crystals with few anions or none in our tests, it missed measured formation enthalpies by 0.05 eV per atom and volumes by 1.5% on average. Its competing phases and elements may have used one too. Put on one zero, their energies agreed within 0.13 meV per atom in nine of ten, but about one magnetic run in fifty ended in another state."}, "notes": ["A learned potential took the relaxation's first steps, and DFT finished it. No distortion of lower symmetry was looked for, except any that an order of spins or orbitals brings, so the crystal may be unstable against one.", "The hull is built from a list of measured and predicted phases of these elements, in the same method. Most of those were relaxed by a learned potential and then loosely by DFT, which in a few left the potential's cell as it was.", "In our tests the cohesive energies of 22 transition metals missed by 0.4 eV per atom on average, and a compound carries its elements' errors in proportion.", "The states at the Fermi level are averaged over about 0.1 eV.", "A label such as Ni1 counts that element's sites, in the structure's order.", "The formation energy is relative to hcp Sc (ferromagnetic in r²SCAN, unlike the real metal; the moments lower it by about 40 meV per atom), ferromagnetic fcc Ni and diamond Ge.", "Our list of phases has no other structure of this formula, so none was compared."], "caution": "Some of these results are doubtful; see the notes after them.", "values": {"formation_energy_eV_per_atom": -0.6, "energy_above_hull_meV_per_atom": 0, "cohesive_energy_eV_per_atom": 4.94, "band_gap_eV": 0.0, "states_at_fermi_level_per_eV_per_atom": 0.66, "unenhanced_sommerfeld_coefficient_mJ_per_K2_per_mol_of_atoms": 1.56, "density_g_per_cm3": 7.4, "volume_Å3_per_atom": 13.29, "magnetic_order": "ferromagnetic", "kind_of_order_is_decided_in_this_method": false, "net_moment_μB_per_formula_unit": 0.91, "dimensions_of_bonding": 3, "is_polar": false, "nearest_neighbours_Å": {"Ni–Ge": 2.36, "Sc–Ni": 2.75}, "neighbours": {"Sc": "8 Ni (4 at 2.75 and 4 at 2.81 Å), 4 Ge at 2.92 Å and 4 Sc at 3.48 Å [1 more Ge at 3.31 Å]", "Ni1": "4 Ge (1 at 2.40 and 3 at 2.54 Å), 6 Ni (3 at 2.56 and 3 at 2.77 Å) and 3 Sc at 2.75 Å", "Ni2": "3 Ge at 2.36 Å, 6 Ni (3 at 2.56 and 3 at 2.63 Å) and 3 Sc at 2.81 Å [icosahedron]", "Ge1": "8 Ni at 2.40 Å [cube]", "Ge2": "8 Ni (4 at 2.36 and 4 at 2.54 Å) and 4 Sc at 2.92 Å [icosahedron]"}, "lowest_mixture_of_other_formulas": [{"formula": "Sc3Ni11Ge4", "space_group": "P6_3/mmc", "share_of_atoms": 0.734, "formation_energy_eV_per_atom": -0.5, "structure_is_from": "the Materials Project"}, {"formula": "ScNiGe", "space_group": "Pnma", "share_of_atoms": 0.235, "formation_energy_eV_per_atom": -0.849, "structure_is_from": "the Materials Project"}, {"formula": "ScNi4", "space_group": "C2/m", "share_of_atoms": 0.031, "formation_energy_eV_per_atom": -0.329, "structure_is_by_analogy": true}], "energy_above_that_mixture_meV_per_atom": -24}, "structure": {"cell": {"a": 11.553}, "sites": [["Sc", "24e", 0.2869, 0, 0], ["Ni", "32f", 0.12, 0.12, 0.12], ["Ni", "32f", 0.3306, 0.3306, 0.3306], ["Ge", "4a", 0, 0, 0], ["Ge", "24d", 0, 0.25, 0.25]], "relaxed_in": "r²SCAN", "before_relaxation": {"source": "a calculated one from the Materials Project", "space_group": "Fm-3m", "cell": {"a": 11.631}, "sites": [["Sc", "24e", 0.2929, 0, 0], ["Ni", "32f", 0.1195, 0.1195, 0.1195], ["Ni", "32f", 0.3309, 0.3309, 0.3309], ["Ge", "4a", 0, 0, 0], ["Ge", "24d", 0, 0.25, 0.25]]}}, "notes_on_the_results": {"notes": ["The relaxed crystal is itself among the listed phases, one from the Materials Project, and the Materials Project or the COD lists a sample in its space group.", "The magnetic order is undecided, since the lowest states are too close to rank with confidence. DFT often gives a metal weak moments that the real one lacks, so this one's may not be real."]}, "run_times": {"relaxation_and_ground_state": ["The learned potential PET-OMat, first guess at the structure, which DFT may not use (29 atoms): 9 s on 4 vCPUs (Intel Xeon).", "r²SCAN single point, 12 runs (29 atoms): from 17 s (5×5×5 k-mesh, light settings) to 3.8 min (5×5×5 k-mesh, spin-polarised, light settings) on 4 vCPUs, summing to 19 min.", "r²SCAN single point, 3 runs: from 19 s (29 atoms, 128 k-points, spin-polarised, light settings) to 1.8 min (58 atoms, 64 k-points, spin-polarised, light settings) on 16 vCPUs, summing to 2.5 min.", "r²SCAN relaxation (29 atoms, 5×5×5 k-mesh, spin-polarised, 10 steps): 65 s on 16 vCPUs (AMD EPYC).", "r²SCAN relaxation (29 atoms, 5×5×5 k-mesh, 5 steps): 41 s on 4 vCPUs (Intel Xeon 6975P-C).", "r²SCAN single point with band energies (29 atoms, 6×6×6 k-mesh, bands at 29 k-points, spin-polarised): 30 s on 16 vCPUs (AMD EPYC).", "Together these used 2.4 vCPU-hours."]}}